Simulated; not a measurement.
{"formula": "Pd2AgGa8", "space_group": "C2/m", "property": "optical response and colour of a metal", "method": {"name": "r²SCAN", "program": "dft", "known_error": "In our tests on 21 metals, its reflectance near 633 nm missed the measured one by 4 percentage points in the median, but by 19 to 28 in copper, TiN and AuAl₂, and in an earlier test by 38 in VN."}, "notes": ["The spectrum is that of independent particles, without local fields or spin–orbit coupling. The free electrons' damping isn't calculated, but taken as 0.1 eV. The transitions between bands are smeared by 0.1 eV, and their lifetimes, which would smooth peaks and dips, are left out.", "A reflectance is a flat surface's at normal incidence, and the colour is that of its mirror reflection in daylight. They and ε are means over polarisations. The film is free-standing and has that mean ε, and the sunlight is AM1.5G. The sphere is far smaller than the wavelength, and a value for a range is a mean over photon energy.", "The lowest plasmon is taken as the first energy at which ε₁ rises through zero with an ε₂ under 2, or under 5 if that zero is sharp. The strongest peak of energy loss can lie far higher. Over 8 eV ε₁ often grazes zero, so the plasmon can be many eV wide, and another zero could have counted. Its energy hasn't been tested against measurement."], "structure": {"cell": {"a": 11.652, "b": 7.092, "c": 4.953, "beta": 106.6}, "sites": [["Pd", "4i", 0.2322, 0, 0.9478], ["Ag", "2a", 0, 0, 0], ["Ga", "4i", 0.1931, 0, 0.4226], ["Ga", "4i", 0.4151, 0, 0.7635], ["Ga", "8j", 0.1013, 0.2825, 0.7209]], "relaxed_in": "r²SCAN", "starting_structure": "a calculated one from the Alexandria database"}, "values": {"unscreened_plasma_energy_of_free_electrons_eV": 5.13, "least_unscreened_plasma_energy_over_polarisations_eV": 3.95, "polarisation_of_plasmon_and_onset": "in the direction in which the crystal conducts best", "lowest_plasmon_eV": 13.54, "interband_onset_eV": null, "reflectance_percent": {"450 nm": 73, "550 nm": 73, "633 nm": 73, "650 nm": 72}, "permittivity_at_633_nm": {"ε1": -18, "ε2": 34}, "interband_ε2": {"0.5 eV": 90, "0.75 eV": 89, "1 eV": 70, "1.25 eV": 56, "1.5 eV": 47, "2 eV": 33, "3 eV": 13, "5 eV": 4.7}, "plasmonic_quality_−ε1/ε2_at_633_nm": 0.53, "colour_CIELAB": {"L*": 89, "a*": -1, "b*": 0, "C*": 1}, "sunlight_absorbed_by_an_opaque_piece_percent": 26, "daylight_through_a_10_nm_film_percent": 13, "width_of_hyperbolic_range_eV": 0.0, "absorption_of_a_small_sphere_in_water_um2_per_um3": {"400 to 700 nm": 9.1, "700 to 1350 nm": 2.5}, "mean_interband_ε2_from_800_to_2500_nm": 69}, "ground_state": {"method": "r²SCAN", "program": "dft", "energy_above_hull_meV_per_atom": 103, "magnetic_order": "none"}, "notes_on_the_results": {"notes": ["The free electrons' plasma energy is 5.13 eV (5.8 at 39° from c, 5.5 along b and 3.9 at 23° from a). The plasmon is given for light polarised in the direction in which the crystal conducts best. With the transitions between bands, the lowest plasmon lies at 13.54 eV, where that polarisation's ε₁ rises through zero and ε₂, with the free electrons' part, is 0.60.", "For light polarised in the direction in which the crystal conducts best, the ε₂ of the transitions between bands is already over 1 at 0.3 eV, the lowest energy that is looked at, so no onset is given. A clear window, in which it stays under 1 just above the plasmon, is looked for only where the plasmon lies under 5 eV.", "At 633 nm, depending on the polarisation, the reflectance runs from 68 to 77%, a contrast of 9 points.", "The absorption of a small sphere of it in water has no strong, clear peak between 0.5 and 5 eV, but rises to 104 μm² per μm³ by 5 eV. The sphere's plasmon needs ε₁ near −3.5 and a small ε₂.", "From 0.51 eV to 1.36 eV, ε₁ is negative for one polarisation and positive for another. But to count as hyperbolic it has to be larger in size than ε₂ in both, and no such range is 0.05 eV wide. Within that stretch it comes nearest at 0.66 eV, where ε is −44 + 110i at 49° from c and 14 + 80i at 32° from a."]}, "run_times": {"this_property": ["r²SCAN single point with independent-particle optics (11 atoms, 324 k-points, 149 bands, k·p interpolation between the k-points): 1.9 min on 16 vCPUs (Intel Xeon)."]}}